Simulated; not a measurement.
{"formula": "Cs2MnI6", "space_group": "Fm-3m", "property": "relaxed structure and formation energy", "method": {"name": "r²SCAN+U+rVV10 (U = 1.7 eV on Mn)", "program": "dft", "known_error": "On oxides and halides with a U in our tests, it missed measured formation enthalpies by 0.03 eV per atom and volumes by 2% on average. Its competing phases and elements may have used any of our builds. Put on one zero, their energies agreed within 0.13 meV per atom in nine of ten, but about one magnetic run in fifty ended in another state."}, "notes": ["A learned potential took the relaxation's first steps, and DFT finished it. No distortion of lower symmetry was looked for, except any that an order of spins or orbitals brings, so the crystal may be unstable against one.", "The values with spin–orbit coupling rest on a further run, with no atom moved and the spins started along c. All the others leave it out.", "The hull is built from a list of measured and predicted phases of these elements, in the same method. Most of those were relaxed by a learned potential and then loosely by DFT, which in a few left the potential's cell as it was.", "The energies of the metals with a U, and of O₂, F₂ and Cl₂, each have a shift that is fitted to measured formation enthalpies.", "The states at the Fermi level are averaged over about 0.1 eV.", "The formation energy is relative to bcc Cs, Mn's fitted energy and solid I₂.", "Our list of phases has no other structure of this formula, so none was compared.", "r²SCAN+U+rVV10 can choose the wrong magnetic order, or give one to a crystal that really has none."], "caution": "Some of these results are doubtful; see the notes after them.", "values": {"formation_energy_eV_per_atom": -1.051, "energy_above_hull_meV_per_atom": 72, "band_gap_eV": 0.0, "states_at_fermi_level_per_eV_per_atom": 0.55, "unenhanced_sommerfeld_coefficient_mJ_per_K2_per_mol_of_atoms": 1.29, "density_g_per_cm3": 4.95, "volume_Å3_per_atom": 40.33, "magnetic_order": "ferromagnetic", "kind_of_order_is_decided_in_this_method": false, "net_moment_μB_per_formula_unit": 3.05, "formation_energy_with_spin_orbit_eV_per_atom": -1.055, "band_gap_with_spin_orbit_eV": 0.0, "states_at_fermi_level_with_spin_orbit_per_eV_per_atom": 0.63, "dimensions_of_bonding": 3, "is_polar": false, "nearest_neighbours_Å": {"Mn–I": 2.77, "Cs–I": 4.0}, "neighbours": {"Cs": "12 I at 4.00 Å [CsI₁₂ cuboctahedron]", "Mn": "6 I at 2.77 Å [MnI₆ octahedron]", "I": "1 Mn at 2.77 Å and 4 Cs at 4.00 Å"}, "lowest_mixture_of_other_formulas": [{"formula": "CsMnI3", "space_group": "P6_3/mmc", "share_of_atoms": 0.556, "formation_energy_eV_per_atom": -1.257, "structure_is_from": "the Materials Project"}, {"formula": "CsI3", "space_group": "Pnma", "share_of_atoms": 0.444, "formation_energy_eV_per_atom": -0.954, "structure_is_from": "the Materials Project"}], "energy_above_that_mixture_meV_per_atom": 72}, "structure": {"cell": {"a": 11.323}, "sites": [["Cs", "8c", 0.25, 0.25, 0.25], ["Mn", "4a", 0, 0, 0], ["I", "24e", 0.245, 0, 0]], "relaxed_in": "r²SCAN+U+rVV10 (U = 1.7 eV on Mn)", "before_relaxation": {"source": "a calculated one from the Alexandria database", "space_group": "Fm-3m", "cell": {"a": 11.693}, "sites": [["Cs", "8c", 0.25, 0.25, 0.25], ["Mn", "4a", 0, 0, 0], ["I", "24e", 0.2325, 0, 0]]}}, "notes_on_the_results": {"notes": ["The magnetic order is undecided, since the orders that were compared may have ended in different structures or states.", "Occupations of the d shells' natural orbitals, out of 1 for each spin, with U = 1.7 eV on Mn: Mn, majority 1.00 × 3, 0.89 × 2 and minority 0.20 × 2, 0.04 × 3.", "The electrons with a U may settle in several states, and this is the lowest that a search found in this cell.", "The crystal comes out as a metal with its U, which suits insulators: a U favours moments, and an order of charges or orbitals that would open a gap can be missed."]}, "run_times": {"relaxation_and_ground_state": ["The learned potential PET-OMat, first guess at the structure, which DFT may not use (9 atoms): 7 s on 4 vCPUs (Intel Xeon).", "r²SCAN+U+rVV10 single point, 17 runs (9 atoms, spin-polarised): from 7 s (16 k-points, light settings) to 25 s (3×3×3 k-mesh) on 4 vCPUs (Intel Xeon), summing to 4.1 min.", "r²SCAN+U+rVV10 single point, 3 runs (spin-polarised, light settings): from 10 s to 13 s (both of those: 18 atoms, 32 k-points) on 16 vCPUs, summing to 34 s.", "r²SCAN+U+rVV10 search for the lowest filling of the orbitals, 2 runs (9 atoms, 2×2×2 k-mesh, spin-polarised, light settings): 17 to 27 s each on 4 vCPUs (Intel Xeon).", "r²SCAN+U+rVV10 relaxation, 6 runs (spin-polarised): from 7 s (9 atoms, 6×6×6 k-mesh, 3 steps) to 4.9 min (36 atoms, 128 k-points, 4 steps) on 16 vCPUs, summing to 6.4 min.", "r²SCAN+U+rVV10 relaxation, 2 runs (spin-polarised): 2.2 min (18 atoms, 108 k-points, 2 steps) and 63 min (36 atoms, 100 k-points, 5 steps) on 32 vCPUs.", "r²SCAN+U+rVV10 relaxation (18 atoms, 64 k-points, spin-polarised, 6 steps): 5.5 min on 16 vCPUs (AMD EPYC).", "r²SCAN+U+rVV10 single point (36 atoms, 100 k-points, spin-polarised): 17 min on 32 vCPUs (AMD EPYC).", "r²SCAN+U+rVV10 single point (18 atoms, 108 k-points, spin-polarised): 2.1 min on 16 vCPUs (Intel Xeon).", "r²SCAN+U+rVV10 single point with band energies, 2 runs (9 atoms, 8×8×8 k-mesh, spin-polarised): 11 s (bands at 29 k-points) and 12 s (bands at 5 k-points) on 16 vCPUs.", "r²SCAN+U+rVV10 single point with density of states (9 atoms, 4×4×4 k-mesh, 8×8×8 k-mesh for the density of states, spin-polarised): 12 s on 16 vCPUs (Intel Xeon).", "r²SCAN+U+rVV10+SOC single point with density of states (9 atoms, 4×4×4 k-mesh, 8×8×8 k-mesh for the density of states): 31 s on 16 vCPUs (AMD EPYC).", "Together these used 48 vCPU-hours."]}}